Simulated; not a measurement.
{"formula": "Ba3InGa", "space_group": "Cmcm", "property": "magnetic ground state among collinear orders", "method": {"name": "r²SCAN+rVV10", "program": "dft", "known_error": "On metals with no moment on V to Ni or in an f shell in our tests, it told rightly whether a magnet has a net moment or is an antiferromagnet in 4 of 7, gave moments to 7 of 18 that have no magnetic order, and made weak magnets' moments several times too large. Its competing phases and elements may have used any of our builds. Put on one zero, their energies agreed within 0.13 meV per atom in nine of ten, but about one magnetic run in fifty ended in another state."}, "notes": ["The moments are spins alone, and a site's is that within a sphere whose radius is about 0.4 of its atom's shortest bond.", "A label such as Ba3 counts that element's sites, in the structure's order."], "caution": "Some of these results are doubtful; see the notes after them.", "structure": {"cell": {"a": 5.928, "b": 23.748, "c": 5.909}, "sites": [["Ba", "4c", 0, 0.0811, 0.25], ["Ba", "4c", 0, 0.2501, 0.25], ["Ba", "4c", 0, 0.4192, 0.25], ["In", "4c", 0, 0.6634, 0.25], ["Ga", "4c", 0, 0.8377, 0.25]], "relaxed_in": "r²SCAN+rVV10", "starting_structure": "a calculated one from the Alexandria database"}, "values": {"magnetic_order": "antiferromagnetic", "kind_of_order_is_decided_in_this_method": true, "net_moment_μB_per_formula_unit": 0.0, "site_moments_μB": {"Ba3": [0.03, -0.03], "In": [0.29, -0.29], "Ga": [0.35, -0.35]}, "list_of_orders": [{"order": "the ground state's order (spins opposed in all of the Ga–In pairs at 4.14 Å and all of the Ga–Ga pairs at 8.27 Å)", "energy_meV_per_magnetic_atom": 0.0}, {"order": "Ga opposed to In (spins opposed in all of the Ga–In pairs at 4.14 Å and none of the Ga–Ga pairs at 8.27 Å)", "energy_meV_per_magnetic_atom": 0}, {"order": "no moments", "energy_meV_per_magnetic_atom": 31}]}, "ground_state": {"method": "r²SCAN+rVV10", "program": "dft", "energy_above_hull_meV_per_atom": 78}, "notes_on_the_results": {"notes": ["By their coarse meshes of k-points, the list's energies can be several meV off.", "Spins are opposed in all of the Ga–In pairs at 4.14 Å and in all at 4.19 Å. The spins form (011) layers 1.0 to 1.9 Å apart, two up and two down. DFT often gives a metal weak moments that the real one lacks, so this one's may not be real.", "This is the lowest state found from 18 collinear starts. The list's distances and energies, per In or Ga atom, are from rougher runs with fewer k-points, on the structure relaxed from parallel spins. With the two compared states relaxed and with the full k-points, this state lies 0.8 meV per In or Ga atom below the state that parallel spins led to. Some spins of a parallel start turned over by themselves, so there is no relaxed parallel state to compare with."]}}